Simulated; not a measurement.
{"formula": "Bi4Si3O12", "space_group": "I-43d", "property": "the electronic and static permittivities, Born charges and optical vibrations at Γ", "method": {"name": "the dielectric response, starting from the crystal as relaxed in HSE06+D3", "program": "our DFT code", "run_in": "HSE06+D3", "as_run": ["Our DFT code calculated the response to a field and the vibrations at Γ by perturbation theory in HSE06+D3, for the relaxed crystal. The force constants come from a coarser k-mesh than usual, and are corrected by the change that r²SCAN shows between the two."], "by_quantity": ["birefringence: HSE06+D3, of the electrons alone, at long wavelengths; in size", "refractive index: HSE06+D3, of the electrons alone, at long wavelengths"], "in_general": "Perturbation theory gives the electronic permittivity and, except in most magnets, the Born charges. Where it can't take the ground state's functional, another stands in. Harmonic vibrations give the ions' part. Against measurements, r²SCAN's electronic permittivity was typically 5% off (HSE06's 2%), at worst 31% high or 66% low, and the top frequency 3%. Across 120 crystals, r²SCAN's static permittivity was typically 4% off below 20, and 21% above. Our DFT code gives the electrons' response and force constants. A repeat uses VASP. Our own scripts take slopes where runs give only forces or Berry phases, impose symmetry and sum rules, find the modes, and apply Gonze and Lee's formulas."}, "notes": ["Our DFT code calculated the response to a field and the vibrations at Γ by perturbation theory in HSE06+D3, for the relaxed crystal. The force constants come from a coarser k-mesh than usual, and are corrected by the change that r²SCAN shows between the two."], "values": {"electronic_permittivity": 3.79, "static_permittivity": 15.2, "refractive_index": 1.947, "birefringence": 0, "lowest_optical_vibration_at_Γ_in_cm⁻¹": 56, "highest_vibration_at_Γ_without_the_longitudinal_shift_in_cm⁻¹": 1003, "highest_vibration_at_Γ_with_the_longitudinal_shift_in_cm⁻¹": 1018}, "structure": {"cell": {"a": 10.202}, "sites": [["Bi", "16c", 0.0823, 0.0823, 0.0823], ["Si", "12a", 0.375, 0, 0.25], ["O", "48e", 0.0376, 0.1188, 0.69]], "relaxed_in": "HSE06+D3", "starting_structure": "a measured one from the Crystallography Open Database"}, "notes_on_the_results": {"notes": ["Electronic permittivity ε∞, with the ions held: 3.79. Well below the gap and above the vibrations, the mean gives a refractive index of 1.947.", "Born charges in e, as means over directions: Bi +4.31 (principal values +3.64, +4.65 and +4.65), Si +3.65 (principal values +3.23, +3.86 and +3.86), O −2.35 (principal values −3.45, −2.42 and −1.19).", "Static permittivity, with the ions free and the cell held: 15.2. Of the 11.4 that the ions add to the mean, 7.13 comes from the vibration at 178 cm⁻¹ (kinetic energy 65% O, 19% Bi and 15% Si). The lowest vibration that adds 0.1 or more is at 70 cm⁻¹ (91% Bi), and adds 0.90. The polar vibrations' mean frequency, weighted by what each adds and taken over inverse squares, is 159 cm⁻¹.", "Optical vibrations at Γ, without the longitudinal shift, run from 56 to 1003 cm⁻¹, and number 111. The lowest one's kinetic energy is 85% Bi and 14% O, and the highest one's 61% O and 39% Si. With the field that a long polar wave brings, the highest frequency in any direction is 1018 cm⁻¹."]}, "run_times": {"this_calculation": ["Our DFT code, HSE06+D3 DFPT Γ-point phonons with their ground state (38 atoms, 2×2×2 k-mesh): 13 min on 32 vCPUs (Intel Xeon).", "Our DFT code, r²SCAN DFPT Γ-point phonons with their ground state, 2 runs (38 atoms): 2.8 min (2×2×2 k-mesh) and 4.7 min (3×3×3 k-mesh) on 16 vCPUs (AMD EPYC).", "Our DFT code, HSE06 single point (38 atoms, 2×2×2 k-mesh): 62 s on 16 vCPUs (AMD EPYC).", "Our DFT code, HSE06 DFPT permittivity and Born charges with their ground state (38 atoms, 2×2×2 k-mesh): 3.7 min on 32 vCPUs (Intel Xeon).", "Together these used 11 vCPU-hours."]}}